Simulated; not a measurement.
{"material": "NiAl₃ with Zn on 4 of 8 Ni sites", "family": "alloyed compounds of solder joints and wire bonds", "design": {"compound": "NiAl3", "pad_additive": "Zn", "pad_percent": 50, "solder_additive": "none", "solder_percent": 10}, "formula": "NiZnAl6", "started_from": "a structure of the plain compound from a list of calculated crystals, which a learned potential may have relaxed", "space_group_of_that_start": "Pnma", "method": "r²SCAN, at 0 K, with the cell and atoms relaxed and without spin–orbit coupling", "check_against_measurements": {"summary": "For plain compounds the change of volume passed its check against diffraction, where differences between two missed by 1.6 percentage points (root mean square, 106 crystals), or 2.1 for those of Fe and Co (19). So did an additive's effect on it in alloys without Fe or Co, missing by 0.8 in 10 series. The heat was compared with calorimetry on 52 crystals, and on 11 additions, whose effects it missed by 3.7 kJ for each mole of atoms, against a bar of 2.5, and the energy above rivals is unchecked.", "properties": {"change of volume": {"bar": "missed, with an error in an additive's effect of 1.01 percentage points in alloys with Fe or Co, the only ones that missed, against a bar of 1 and 1.7 for predicting no change", "least_change_taken_as_resolved": "2.2 percentage points"}, "heat of reaction": {"bar": "missed, with an error in a change of 11 kJ for each mole of atoms, against a bar of 8 and 27 for predicting no change", "least_change_taken_as_resolved": "11.1 kJ/mol of atoms"}}}, "warnings": "The compound is in the lowest of the ordered structures that were tried, which isn't always the one that is known, and it may form only when hot or under pressure. Most measured compounds of Cu, Ni, Fe and Co give out more heat than is calculated, so a positive heat needn't mean that one doesn't form. The rivals are the elements and a list of binary compounds, calculated in the same way, with no solid solutions or ternary compounds. Phonons aren't tested.", "volume_change_on_forming_from_the_solid_elements_percent": 2.29, "heat_of_formation_kJ_per_mole_of_atoms": -13.04, "energy_above_its_rivals_kJ_per_mole_of_atoms": 6.9, "rivals_lowest_mixture_by_shares_of_the_atoms": {"Zn": 0.125, "Al": 0.375, "NiAl3": 0.5}, "largest_move_of_an_atom_on_relaxing_angstrom": 0.26, "largest_strain_of_the_cells_shape_percent": 4.6, "passes_the_test_of_stability": false, "test_of_stability": "On relaxing, no atom moves by over 0.6 Å and the cell's shape strains by at most 12%. The crystal also lies at most 5 kJ for each mole of atoms above its rivals, or, if the compound without additives already lies above its own rivals, at most 5 kJ more than that.", "volume_cubic_angstrom_per_atom": 15.396, "density_g_per_cm3": 3.855, "structure_before_relaxing": {"cell_angstrom": [[8.325, 0.0, 0.0], [-2.5622, 7.9209, 0.0], [-2.8814, -3.9604, 7.4844]], "symbols": ["Al", "Al", "Al", "Al", "Al", "Al", "Al", "Al", "Al", "Al", "Al", "Al", "Ni", "Ni", "Ni", "Ni", "Al", "Al", "Al", "Al", "Al", "Al", "Al", "Al", "Al", "Al", "Al", "Al", "Zn", "Zn", "Zn", "Zn"], "fractional_positions": [[0.08615, 0.08013, 0.75], [0.79225, 0.62299, 0.55532], [0.98692, 0.81767, 0.94468], [0.06767, 0.73692, 0.44468], [0.93233, 0.26308, 0.55532], [0.01308, 0.18233, 0.05532], [0.12701, 0.45775, 0.94468], [0.20775, 0.37701, 0.44468], [0.87299, 0.54225, 0.05532], [0.16987, 0.66385, 0.75], [0.91385, 0.91987, 0.25], [0.83013, 0.33615, 0.25], [0.28287, 0.41436, 0.75], [0.83564, 0.46713, 0.75], [0.71713, 0.58564, 0.25], [0.16436, 0.53287, 0.25], [0.58615, 0.58013, 0.75], [0.29225, 0.12299, 0.55532], [0.48692, 0.31767, 0.94468], [0.56767, 0.23692, 0.44468], [0.43233, 0.76308, 0.55532], [0.51308, 0.68233, 0.05532], [0.62701, 0.95775, 0.94468], [0.70775, 0.87701, 0.44468], [0.37299, 0.04225, 0.05532], [0.66987, 0.16385, 0.75], [0.41385, 0.41987, 0.25], [0.33013, 0.83615, 0.25], [0.78287, 0.91436, 0.75], [0.33564, 0.96713, 0.75], [0.21713, 0.08564, 0.25], [0.66436, 0.03287, 0.25]]}, "structure_after_relaxing": {"cell_angstrom": [[8.1639, 0.3228, -0.0752], [-2.2057, 7.8903, -0.0311], [-3.0459, -4.1575, 7.619]], "symbols": ["Al", "Al", "Al", "Al", "Al", "Al", "Al", "Al", "Al", "Al", "Al", "Al", "Ni", "Ni", "Ni", "Ni", "Al", "Al", "Al", "Al", "Al", "Al", "Al", "Al", "Al", "Al", "Al", "Al", "Zn", "Zn", "Zn", "Zn"], "fractional_positions": [[0.10265, 0.11166, 0.75528], [0.78907, 0.59788, 0.53361], [0.9727, 0.803, 0.95091], [0.07021, 0.72841, 0.44522], [0.92979, 0.27159, 0.55478], [0.0273, 0.197, 0.04909], [0.13082, 0.46808, 0.95277], [0.21093, 0.40212, 0.46639], [0.86918, 0.53192, 0.04723], [0.15419, 0.66, 0.76112], [0.89735, 0.88834, 0.24472], [0.84581, 0.34, 0.23888], [0.27221, 0.40807, 0.75525], [0.8356, 0.47309, 0.74881], [0.72779, 0.59193, 0.24475], [0.1644, 0.52691, 0.25119], [0.56857, 0.56195, 0.75366], [0.28698, 0.12489, 0.56196], [0.49848, 0.32226, 0.95187], [0.5542, 0.25617, 0.45966], [0.4458, 0.74383, 0.54034], [0.50152, 0.67774, 0.04813], [0.66029, 0.95633, 0.95581], [0.71302, 0.87511, 0.43804], [0.33971, 0.04367, 0.04419], [0.66751, 0.17894, 0.74215], [0.43143, 0.43805, 0.24634], [0.33249, 0.82106, 0.25785], [0.80412, 0.92225, 0.74317], [0.34755, 0.95286, 0.7529], [0.19588, 0.07775, 0.25683], [0.65245, 0.04714, 0.2471]]}, "additives_sites": "One ordered arrangement, the lowest that the learned potential PET-MAD found on relaxing candidates. It also gave the starting volume.", "unused_percentage": "Where the design's additive is \"none\", nothing is added, and the percentage beside it has no effect.", "run_times": ["search of arrangements with the learned potential PET-MAD (32 atoms): 93 s on 16 vCPUs (AMD EPYC).", "r²SCAN relaxation of the cell (32 atoms): 509 s on 16 vCPUs (Intel Xeon).", "r²SCAN relaxation of the cell (32 atoms): 856 s on 60 vCPUs (Intel Xeon).", "r²SCAN bands in the DFT code (32 atoms): 39 s on 60 vCPUs (Intel Xeon)."]}